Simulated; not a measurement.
{"formula": "Ca3MgZn4", "space_group": "P4/mmm", "property": "orbital make-up of the electronic states", "method": {"name": "r²SCAN, with Löwdin's projections of the states", "program": "our DFT code", "known_error": "In our tests on 61 crystals, our DFT code and VASP agreed within 0.05 eV on a centre and 1 point on a share nine times in ten, but another choice of orbitals often changes a share by 10 to 60% of itself, and typically moves a centre by 0.1 eV, or by 0.3 for an early metal's d and 0.7 for a metal's p."}, "notes": ["Our DFT code projects the states on free atoms' orbitals, made orthogonal by Löwdin's method, and our own script averages over energy, so counts and shares are approximate.", "A shell's centre is the mean energy of the middle 80% of its filled states, over all its element's atoms, and its marks are the means around their 10% and 90% points. Its count includes its share of the bonds, so a formally empty shell has one too.", "In our tests against measurement (in arXiv:1505.05245 and arXiv:2007.11150), r²SCAN put the d states of Zn and Cd 1.6 to 3.2 eV too high.", "Energies are from the Fermi level, and states are counted down to −17 eV. A shell may have gaps between its marks, so its centre is a mean and needn't be a level. Weight in a distant band can pull a mark far out, and the centre too.", "Densities of states are of both spins, and are converged to about 5%, except beside narrow peaks and in dips. Those at the Fermi level are averaged over about 0.1 eV, so beside a steep edge they take in its tail.", "The empty d shell of Ca is projected on for the shares, and not for the counts.", "The d shell of Ca is wide enough to take in part of the neighbours' states, so its weight at the Fermi level can be too high."], "caution": "Some of these results are doubtful; see the notes after them.", "structure": {"cell": {"a": 3.555, "c": 14.289}, "sites": [["Ca", "1a", 0, 0, 0], ["Ca", "2g", 0, 0, 0.2617], ["Mg", "1b", 0, 0, 0.5], ["Zn", "2h", 0.5, 0.5, 0.1306], ["Zn", "2h", 0.5, 0.5, 0.4007]], "relaxed_in": "r²SCAN", "starting_structure": "a calculated one from the Alexandria database"}, "values": {"filled_shells": {"Zn 3d": {"electrons_per_atom": 10.0, "centre_eV": -7.28, "lower_mark_eV": -7.5, "upper_mark_eV": -7.1}}, "states_at_the_fermi_level_per_eV_per_atom": 0.52, "mean_states_per_eV_per_atom_in_ranges_from_the_fermi_level": {"−1.5 to 0 eV": 0.49, "−0.3 to 0 eV": 0.52, "0 to 0.3 eV": 0.52, "0 to 1.5 eV": 0.44}, "shares_at_the_fermi_level_percent": {"Ca 3d": 44, "Zn 3d": 1, "the rest": 56}, "states_at_the_fermi_level_per_eV_per_atom_of_its_element": {"Ca 3d": 0.6, "Zn 3d": 0.005}}, "ground_state": {"method": "r²SCAN", "program": "our DFT code", "energy_above_hull_meV_per_atom": 81, "magnetic_order": "none"}, "notes_on_the_results": {"notes": ["Within 1.5 eV of the Fermi level the density of states, per eV and atom and averaged over about 0.1 eV, is highest (0.68) at −0.50 eV. Within 1.5 eV of the Fermi level it is lowest (0.28) at the lower end of that range.", "The rest of the states lies in shells that aren't named, such as most elements' outer s, or in no orbital, as between the atoms. At the Fermi level it is so large that the named shells are a poor description. Most metals' empty p shells aren't projected on, so their neighbours' counts and shares take in part of that weight."]}, "run_times": {"this_property": ["Our DFT code, r²SCAN single point with density of states, 2 runs (8 atoms, 300 k-points, 1,805-point k-mesh for the density of states): 16 to 23 s each on 16 vCPUs (Intel Xeon).", "Of these, the runs added for the analysis of the shells (methods run: r²SCAN) used 6.1 vCPU-minutes.", "Of these, the runs added for the analysis of the Fermi level (methods run: r²SCAN) used 4.3 vCPU-minutes.", "A calculation may also rest on runs that weren't added for it."]}}